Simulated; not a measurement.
{"formula": "VIrGa", "space_group": "P-62m", "property": "plasma frequency and Fermi velocity", "method": {"name": "r²SCAN", "program": "The DFT code and BoltzTraP2 26.3.1", "known_error": "In our tests on 28 metals, its plasma frequencies missed the measured ones by 13% in the median and were mostly too high, most of all in the magnets Fe and FeSn, at 1.7 and 2.6 times the measured."}, "notes": ["BoltzTraP2 interpolated the bands from 152 irreducible k-points. The sums over the Fermi surface are at 300 K, without spin–orbit coupling, averaged over magnetic domains. The plasma frequency is Drude's, unscreened. All electrons are taken to have one mean free path λ, which isn't calculated. Correlations that make electrons heavier are left out.", "These are the figures of the magnetic order that is given, and can change much with that order."], "caution": "The crystal's structure or ground state is in some doubt; see the notes after the results.", "structure": {"cell": {"a": 7.208, "c": 2.814}, "sites": [["V", "3f", 0.365, 0, 0], ["Ir", "1a", 0, 0, 0], ["Ir", "2d", "1/3", "2/3", 0.5], ["Ga", "3g", 0.7015, 0, 0.5]], "relaxed_in": "r²SCAN", "starting_structure": "a calculated one from the Open Quantum Materials Database"}, "values": {"plasma_frequency_eV": 1.84, "rms_fermi_velocity_1e5_m_per_s": 2.47, "resistivity_times_mean_free_path_1e-16_ohm_m2": 42.3, "lowest_plasma_frequency_eV": 1.48, "highest_plasma_frequency_eV": 1.99, "resistivity_times_mean_free_path_along_best_axis_1e-16_ohm_m2": 39.4, "resistivity_times_mean_free_path_along_worst_axis_1e-16_ohm_m2": 49.7}, "ground_state": {"method": "r²SCAN", "program": "dft", "energy_above_hull_meV_per_atom": 2, "magnetic_order": "antiferromagnetic"}, "notes_on_the_results": {"notes": ["The plasma frequency is 1.99 eV in the ab plane and 1.48 along c, with a root mean square of 1.84. On their own k-mesh, these sums have 0.30 states per eV and atom at the Fermi level.", "The resistivity times λ is 39.4 × 10⁻¹⁶ Ω m² in the ab plane and 49.7 along c, with a harmonic mean of 42.3.", "The remaining notes are on the crystal's structure and ground state.", "Only some starts reach its moments, and DFT often gives such a metal moments that the real one lacks, so this one's may not be real."]}, "run_times": {"this_property": ["r²SCAN single point with band energies, 3 runs (18 atoms, 480 k-points, spin-polarised): from 63 s (bands at 58 k-points) to 2.4 min (bands at 320 k-points) on 16 vCPUs (AMD EPYC), summing to 5.0 min.", "BoltzTraP2, band interpolation and Boltzmann transport, 2 runs (18 atoms, 16 bands): 4 s (58 irreducible k-points) and 4 s (152 irreducible k-points) on 4 vCPUs (AMD EPYC).", "Together these used 80 vCPU-minutes."]}}